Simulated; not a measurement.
{"material": "amorphous Si₂Tb₂O₇ on GaN", "family": "amorphous insulators on GaN and silicon carbide", "design": {"channel": "GaN", "host": "Si", "guest": "Tb", "share": 0.5, "nitrogen": 0}, "what": "one periodic stack of amorphous Si₂Tb₂O₇ and GaN(0001), with two interfaces", "formula": "Ga120Tb20H18N120O79Si20", "method": "Quenched from the melt with the learned potential PET-MAD, and partly relaxed in r²SCAN (our DFT code) with the channel's inner planes held. The barriers use this stack's line-up, HSE06 edges for the channel, and dielectric-dependent PBE0 edges for the vibrating glass. The channel is two mirrored halves, whose backs are capped with hydrogen and face each other across a gap.", "check_against_measurements": {"summary": "Barriers for holes were compared with 18 photoemission values from three groups, mostly of simple oxides on GaN. A change of insulator within one group's values was 0.63 eV off, against 1.03 eV for predicting no change, but among the metal oxides alone it was hardly better than predicting no change. Barriers for electrons failed the same check (1.6 eV off, no better than no change), and oxynitrides, the interface's own dipole and the other properties are unchecked.", "properties": {"barrier for holes": {"bar": "missed, with an error in a change of 0.63 eV, where 0.5 was allowed and predicting no change gives 1.03", "least_change_taken_as_resolved": "0.65 eV"}}, "failed": {"barrier for electrons": "an error in a change of 1.63 eV, against a bar of 0.50 and 1.60 for predicting no change"}}, "known_limit": "Against 12 measured cases on GaN and SiC, ten of this method's conduction edges were within about 0.8 eV, as often high as low. MgO's was about 3 eV too low, and that of an oxide of Al and Ti 1.5 eV too high. So a change in the barrier for electrons between insulators was no better than predicting none. Where our DFT code holds a lanthanide's 4f shell in the core, it uses pslibrary's PAW files with an added f projector. That projector was set by agreement with VASP, so a repeat in VASP isn't wholly independent.", "caveats": ["The learned potential treated Tb as Y. DFT has Tb with its 4f shell in the core, so the edges leave out any 4f levels.", "By our own rule, a cell is partly crystallised if its cations' strongest Bragg peak is over half a perfect crystal's. Glassy ones have 0.15 to 0.4 of it, and some lie between.", "The hybrid's gaps of these glasses can miss those of real films by about 2 eV either way. Silica's is 9.9 eV against a measured 8.9 (Afanas'ev and Stesmans, 2000), and MgO's barriers on GaN are 2.3 eV for holes and 0.1 for electrons, against a measured 1.2 and 2.8 (Supardan and colleagues, 2019)."], "against_photoemission": "This very pair wasn't compared. In the check's SiO₂ on GaN, the barrier for holes is within 0.1 eV of the median of 2 series of measurements (whose values span 1.2 eV). This design may miss by another amount.", "quench_ps": 13.8, "partly_crystallised": false, "strongest_bragg_peak_of_the_cations": 0.206, "barriers_ev": {"electrons": 2.853, "holes": 1.234}, "r2scan_gap_at_one_k_point_ev": 2.334, "largest_force_left_ev_angstrom": 0.037, "structure_from_learned_potential": {"lattice_angstrom": [[9.567, 5.524, 0.0], [-9.567, 5.524, 0.0], [0.0, 0.0, 45.658]], "sites_fractional": [["Ga", 0.0017, 0.5029, 0.6156], ["Ga", 0.1644, 0.8313, 0.6108], ["Ga", 0.9931, 0.9975, 0.6139], ["Ga", 0.1615, 0.3308, 0.6134], ["Ga", 0.3356, 0.6658, 0.6095], ["Ga", 0.3285, 0.1629, 0.614], ["Ga", 0.4931, 0.4921, 0.6156], ["Ga", 0.6628, 0.8311, 0.6099], ["Ga", 0.4988, 0.9977, 0.6182], ["Ga", 0.6658, 0.3299, 0.6176], ["Ga", 0.8277, 0.6644, 0.6203], ["Ga", 0.8289, 0.1666, 0.6133], ["N", 0.1655, 0.6648, 0.5984], ["N", 0.334, 0.0002, 0.6009], ["N", 0.1615, 0.1622, 0.6], ["N", 0.3318, 0.4955, 0.5996], ["N", 0.4984, 0.8368, 0.5988], ["N", 0.4986, 0.3294, 0.6015], ["N", 0.6609, 0.6593, 0.6016], ["N", 0.8314, 0.0013, 0.5986], ["N", 0.6617, 0.1647, 0.6011], ["N", 0.832, 0.5001, 0.6031], ["N", 0.9932, 0.8291, 0.6018], ["N", 0.9966, 0.334, 0.6011], ["Ga", 0.1656, 0.6657, 0.5565], ["Ga", 0.3349, 0.0008, 0.5579], ["Ga", 0.166, 0.1657, 0.5575], ["Ga", 0.3338, 0.4988, 0.557], ["Ga", 0.5001, 0.8354, 0.5567], ["Ga", 0.5006, 0.3329, 0.5583], ["Ga", 0.6663, 0.6643, 0.5582], ["Ga", 0.8339, 0.0011, 0.5567], ["Ga", 0.6653, 0.1664, 0.5584], ["Ga", 0.8329, 0.5002, 0.5594], ["Ga", 0.9975, 0.832, 0.5582], ["Ga", 0.9994, 0.3339, 0.5578], ["N", 0.0, 0.5, 0.5436], ["N", 0.1667, 0.8333, 0.5436], ["N", 0.0, 0.0, 0.5436], ["N", 0.1667, 0.3333, 0.5436], ["N", 0.3333, 0.6667, 0.5436], ["N", 0.3333, 0.1667, 0.5436], ["N", 0.5, 0.5, 0.5436], ["N", 0.6667, 0.8333, 0.5436], ["N", 0.5, 0.0, 0.5436], ["N", 0.6667, 0.3333, 0.5436], ["N", 0.8333, 0.6667, 0.5436], ["N", 0.8333, 0.1667, 0.5436], ["Ga", 0.0, 0.5, 0.5007], ["Ga", 0.1667, 0.8333, 0.5007], ["Ga", 0.0, 0.0, 0.5007], ["Ga", 0.1667, 0.3333, 0.5007], ["Ga", 0.3333, 0.6667, 0.5007], ["Ga", 0.3333, 0.1667, 0.5007], ["Ga", 0.5, 0.5, 0.5007], ["Ga", 0.6667, 0.8333, 0.5007], ["Ga", 0.5, 0.0, 0.5007], ["Ga", 0.6667, 0.3333, 0.5007], ["Ga", 0.8333, 0.6667, 0.5007], ["Ga", 0.8333, 0.1667, 0.5007], ["N", 0.1667, 0.6667, 0.4867], ["N", 0.3333, 1.0, 0.4867], ["N", 0.1667, 0.1667, 0.4867], ["N", 0.3333, 0.5, 0.4867], ["N", 0.5, 0.8333, 0.4867], ["N", 0.5, 0.3333, 0.4867], ["N", 0.6667, 0.6667, 0.4867], ["N", 0.8333, 1.0, 0.4867], ["N", 0.6667, 0.1667, 0.4867], ["N", 0.8333, 0.5, 0.4867], ["N", 0.0, 0.8333, 0.4867], ["N", 1.0, 0.3333, 0.4867], ["Ga", 0.1667, 0.6667, 0.4439], ["Ga", 0.3333, 1.0, 0.4439], ["Ga", 0.1667, 0.1667, 0.4439], ["Ga", 0.3333, 0.5, 0.4439], ["Ga", 0.5, 0.8333, 0.4439], ["Ga", 0.5, 0.3333, 0.4439], ["Ga", 0.6667, 0.6667, 0.4439], ["Ga", 0.8333, 1.0, 0.4439], ["Ga", 0.6667, 0.1667, 0.4439], ["Ga", 0.8333, 0.5, 0.4439], ["Ga", 0.0, 0.8333, 0.4439], ["Ga", 1.0, 0.3333, 0.4439], ["N", 0.0, 0.5, 0.4298], ["N", 0.1667, 0.8333, 0.4298], ["N", 0.0, 0.0, 0.4298], ["N", 0.1667, 0.3333, 0.4298], ["N", 0.3333, 0.6667, 0.4298], ["N", 0.3333, 0.1667, 0.4298], ["N", 0.5, 0.5, 0.4298], ["N", 0.6667, 0.8333, 0.4298], ["N", 0.5, 0.0, 0.4298], ["N", 0.6667, 0.3333, 0.4298], ["N", 0.8333, 0.6667, 0.4298], ["N", 0.8333, 0.1667, 0.4298], ["Ga", 0.0, 0.5, 0.387], ["Ga", 0.1667, 0.8333, 0.387], ["Ga", 0.0, 0.0, 0.387], ["Ga", 0.1667, 0.3333, 0.387], ["Ga", 0.3333, 0.6667, 0.387], ["Ga", 0.3333, 0.1667, 0.387], ["Ga", 0.5, 0.5, 0.387], ["Ga", 0.6667, 0.8333, 0.387], ["Ga", 0.5, 0.0, 0.387], ["Ga", 0.6667, 0.3333, 0.387], ["Ga", 0.8333, 0.6667, 0.387], ["Ga", 0.8333, 0.1667, 0.387], ["N", 0.1667, 0.6667, 0.373], ["N", 0.3333, 1.0, 0.373], ["N", 0.1667, 0.1667, 0.373], ["N", 0.3333, 0.5, 0.373], ["N", 0.5, 0.8333, 0.373], ["N", 0.5, 0.3333, 0.373], ["N", 0.6667, 0.6667, 0.373], ["N", 0.8333, 1.0, 0.373], ["N", 0.6667, 0.1667, 0.373], ["N", 0.8333, 0.5, 0.373], ["N", 0.0, 0.8333, 0.373], ["N", 1.0, 0.3333, 0.373], ["H", 0.3333, 1.0, 0.3506], ["H", 0.1667, 0.1667, 0.3506], ["H", 0.3333, 0.5, 0.3506], ["H", 0.5, 0.8333, 0.3506], ["H", 0.6667, 0.6667, 0.3506], ["H", 0.6667, 0.1667, 0.3506], ["H", 0.8333, 0.5, 0.3506], ["H", 0.0, 0.8333, 0.3506], ["H", 1.0, 0.3333, 0.3506], ["Ga", 0.0062, 0.5139, 0.9994], ["Ga", 0.1718, 0.8344, 0.9961], ["Ga", 0.0005, 0.0042, 0.001], ["Ga", 0.1677, 0.3385, 0.003], ["Ga", 0.3381, 0.6704, 0.0022], ["Ga", 0.3338, 0.17, 0.0002], ["Ga", 0.5018, 0.5015, 0.0006], ["Ga", 0.6719, 0.8384, 0.0003], ["Ga", 0.502, 0.0056, 0.001], ["Ga", 0.6649, 0.3365, 0.9999], ["Ga", 0.8329, 0.6658, 0.9983], ["Ga", 0.8343, 0.1725, 0.0014], ["N", 0.1747, 0.6752, 0.0146], ["N", 0.3319, 0.0023, 0.0142], ["N", 0.1676, 0.1699, 0.0142], ["N", 0.3366, 0.504, 0.0158], ["N", 0.505, 0.8387, 0.0137], ["N", 0.4983, 0.3347, 0.0145], ["N", 0.6689, 0.6695, 0.0134], ["N", 0.8357, 0.0051, 0.0157], ["N", 0.6677, 0.1723, 0.0142], ["N", 0.8343, 0.5022, 0.0138], ["N", 0.0027, 0.8342, 0.0111], ["N", 0.0011, 0.3427, 0.0135], ["Ga", 0.1677, 0.6684, 0.0569], ["Ga", 0.3323, 0.9996, 0.0565], ["Ga", 0.1672, 0.1666, 0.0572], ["Ga", 0.3344, 0.5009, 0.0577], ["Ga", 0.5011, 0.8343, 0.0569], ["Ga", 0.4996, 0.3332, 0.057], ["Ga", 0.6673, 0.6671, 0.0565], ["Ga", 0.8335, 0.0004, 0.0575], ["Ga", 0.6666, 0.1676, 0.057], ["Ga", 0.8335, 0.5003, 0.0565], ["Ga", 0.0009, 0.8328, 0.0556], ["Ga", 0.9998, 0.3351, 0.0569], ["N", 0.0, 0.5, 0.0709], ["N", 0.1667, 0.8333, 0.0709], ["N", 0.0, 0.0, 0.0709], ["N", 0.1667, 0.3333, 0.0709], ["N", 0.3333, 0.6667, 0.0709], ["N", 0.3333, 0.1667, 0.0709], ["N", 0.5, 0.5, 0.0709], ["N", 0.6667, 0.8333, 0.0709], ["N", 0.5, 0.0, 0.0709], ["N", 0.6667, 0.3333, 0.0709], ["N", 0.8333, 0.6667, 0.0709], ["N", 0.8333, 0.1667, 0.0709], ["Ga", 0.0, 0.5, 0.1138], ["Ga", 0.1667, 0.8333, 0.1138], ["Ga", 0.0, 0.0, 0.1138], ["Ga", 0.1667, 0.3333, 0.1138], ["Ga", 0.3333, 0.6667, 0.1138], ["Ga", 0.3333, 0.1667, 0.1138], ["Ga", 0.5, 0.5, 0.1138], ["Ga", 0.6667, 0.8333, 0.1138], ["Ga", 0.5, 0.0, 0.1138], ["Ga", 0.6667, 0.3333, 0.1138], ["Ga", 0.8333, 0.6667, 0.1138], ["Ga", 0.8333, 0.1667, 0.1138], ["N", 0.1667, 0.6667, 0.1278], ["N", 0.3333, 1.0, 0.1278], ["N", 0.1667, 0.1667, 0.1278], ["N", 0.3333, 0.5, 0.1278], ["N", 0.5, 0.8333, 0.1278], ["N", 0.5, 0.3333, 0.1278], ["N", 0.6667, 0.6667, 0.1278], ["N", 0.8333, 1.0, 0.1278], ["N", 0.6667, 0.1667, 0.1278], ["N", 0.8333, 0.5, 0.1278], ["N", 0.0, 0.8333, 0.1278], ["N", 1.0, 0.3333, 0.1278], ["Ga", 0.1667, 0.6667, 0.1706], ["Ga", 0.3333, 1.0, 0.1706], ["Ga", 0.1667, 0.1667, 0.1706], ["Ga", 0.3333, 0.5, 0.1706], ["Ga", 0.5, 0.8333, 0.1706], ["Ga", 0.5, 0.3333, 0.1706], ["Ga", 0.6667, 0.6667, 0.1706], ["Ga", 0.8333, 1.0, 0.1706], ["Ga", 0.6667, 0.1667, 0.1706], ["Ga", 0.8333, 0.5, 0.1706], ["Ga", 0.0, 0.8333, 0.1706], ["Ga", 1.0, 0.3333, 0.1706], ["N", 0.0, 0.5, 0.1847], ["N", 0.1667, 0.8333, 0.1847], ["N", 0.0, 0.0, 0.1847], ["N", 0.1667, 0.3333, 0.1847], ["N", 0.3333, 0.6667, 0.1847], ["N", 0.3333, 0.1667, 0.1847], ["N", 0.5, 0.5, 0.1847], ["N", 0.6667, 0.8333, 0.1847], ["N", 0.5, 0.0, 0.1847], ["N", 0.6667, 0.3333, 0.1847], ["N", 0.8333, 0.6667, 0.1847], ["N", 0.8333, 0.1667, 0.1847], ["Ga", 0.0, 0.5, 0.2275], ["Ga", 0.1667, 0.8333, 0.2275], ["Ga", 0.0, 0.0, 0.2275], ["Ga", 0.1667, 0.3333, 0.2275], ["Ga", 0.3333, 0.6667, 0.2275], ["Ga", 0.3333, 0.1667, 0.2275], ["Ga", 0.5, 0.5, 0.2275], ["Ga", 0.6667, 0.8333, 0.2275], ["Ga", 0.5, 0.0, 0.2275], ["Ga", 0.6667, 0.3333, 0.2275], ["Ga", 0.8333, 0.6667, 0.2275], ["Ga", 0.8333, 0.1667, 0.2275], ["N", 0.1667, 0.6667, 0.2416], ["N", 0.3333, 1.0, 0.2416], ["N", 0.1667, 0.1667, 0.2416], ["N", 0.3333, 0.5, 0.2416], ["N", 0.5, 0.8333, 0.2416], ["N", 0.5, 0.3333, 0.2416], ["N", 0.6667, 0.6667, 0.2416], ["N", 0.8333, 1.0, 0.2416], ["N", 0.6667, 0.1667, 0.2416], ["N", 0.8333, 0.5, 0.2416], ["N", 0.0, 0.8333, 0.2416], ["N", 1.0, 0.3333, 0.2416], ["H", 0.3333, 1.0, 0.2639], ["H", 0.1667, 0.1667, 0.2639], ["H", 0.3333, 0.5, 0.2639], ["H", 0.5, 0.8333, 0.2639], ["H", 0.6667, 0.6667, 0.2639], ["H", 0.6667, 0.1667, 0.2639], ["H", 0.8333, 0.5, 0.2639], ["H", 0.0, 0.8333, 0.2639], ["H", 1.0, 0.3333, 0.2639], ["O", 0.1765, 0.3241, 0.653], ["O", 0.6705, 0.857, 0.6496], ["O", 0.8513, 0.8772, 0.8106], ["Si", 0.2969, 0.9874, 0.823], ["O", 0.563, 0.4566, 0.7655], ["Tb", 0.1818, 0.4914, 0.877], ["O", 0.861, 0.4492, 0.9263], ["O", 0.8582, 0.0162, 0.9152], ["Si", 0.7447, 0.4872, 0.9405], ["O", 0.5876, 0.3509, 0.8627], ["O", 0.6437, 0.3583, 0.9607], ["O", 0.193, 0.8286, 0.8135], ["Si", 0.3588, 0.5352, 0.8217], ["O", 0.4138, 0.5235, 0.8547], ["Si", 0.4042, 0.934, 0.7403], ["O", 0.2274, 0.559, 0.828], ["Si", 0.577, 0.8163, 0.879], ["O", 0.6884, 0.5236, 0.9105], ["Tb", 0.5334, 0.3987, 0.8171], ["O", 0.0502, 0.2798, 0.8951], ["Tb", 0.7563, 0.4152, 0.761], ["O", 0.076, 0.5543, 0.7265], ["O", 0.0831, 0.9996, 0.9018], ["O", 0.5977, 0.2824, 0.7209], ["O", 0.8005, 0.6541, 0.6598], ["O", 0.348, 0.6508, 0.9607], ["O", 0.6252, 0.7317, 0.9008], ["Si", 0.2444, 0.6519, 0.7252], ["O", 0.8616, 0.7789, 0.8661], ["O", 0.8331, 0.157, 0.9614], ["O", 0.3163, 0.4728, 0.9156], ["O", 0.4618, 0.0268, 0.7689], ["O", 0.3387, 0.6802, 0.65], ["O", 0.2798, 0.2896, 0.7023], ["Tb", 0.6415, 0.1511, 0.6888], ["Si", 0.3353, 0.502, 0.9503], ["Si", 0.1797, 0.081, 0.8736], ["O", 0.2627, 0.7381, 0.6946], ["O", 0.9779, 0.6956, 0.9087], ["O", 0.6004, 0.2761, 0.7923], ["Si", 0.8114, 0.9951, 0.6634], ["O", 0.3253, 0.1528, 0.9585], ["Tb", 0.1288, 0.1968, 0.8039], ["O", 0.0441, 0.7838, 0.7121], ["O", 0.9983, 0.2762, 0.8339], ["O", 0.4543, 0.4411, 0.6572], ["Si", 0.803, 0.9235, 0.7801], ["Tb", 0.8517, 0.818, 0.708], ["O", 0.1921, 0.365, 0.9628], ["Si", 0.1998, 0.6835, 0.6616], ["Tb", 0.5169, 0.7779, 0.6873], ["Tb", 0.4813, 0.4545, 0.8917], ["O", 0.9643, 0.6318, 0.7645], ["O", 0.3901, 0.0211, 0.9125], ["Si", 0.7667, 0.7687, 0.8377], ["Si", 0.8339, 0.021, 0.9498], ["O", 0.6576, 0.822, 0.8476], ["O", 0.632, 0.9852, 0.8837], ["Si", 0.0144, 0.5955, 0.9286], ["Tb", 0.1177, 0.6236, 0.7953], ["O", 0.8105, 0.2403, 0.758], ["Si", 0.2997, 0.308, 0.6669], ["Tb", 0.8216, 0.551, 0.8702], ["O", 0.5196, 0.9327, 0.7189], ["Tb", 0.42, 0.2049, 0.7568], ["Tb", 0.856, 0.8044, 0.9151], ["Tb", 0.139, 0.1991, 0.9261], ["O", 0.0233, 0.2378, 0.7261], ["O", 0.0797, 0.0968, 0.8495], ["O", 0.9475, 0.983, 0.6541], ["O", 0.472, 0.4969, 0.9606], ["O", 0.2841, 0.7711, 0.751], ["O", 0.8252, 0.5464, 0.718], ["O", 0.2947, 0.2324, 0.8889], ["O", 0.2706, 0.0185, 0.858], ["O", 0.0404, 0.608, 0.9639], ["O", 0.8986, 0.4443, 0.8084], ["Si", 0.1409, 0.1895, 0.7237], ["O", 0.9838, 0.0274, 0.9609], ["O", 0.4591, 0.0213, 0.8295], ["O", 0.3234, 0.379, 0.8104], ["O", 0.296, 0.1121, 0.8036], ["O", 0.7673, 0.9622, 0.6973], ["O", 0.2988, 0.1634, 0.6554], ["O", 0.182, 0.8167, 0.6512], ["O", 0.9618, 0.4639, 0.8628], ["O", 0.7077, 0.8699, 0.9604], ["O", 0.1537, 0.6089, 0.9135], ["O", 0.9286, 0.0894, 0.7746], ["Tb", 0.2021, 0.9675, 0.687], ["O", 0.2248, 0.8766, 0.9559], ["Si", 0.9036, 0.3512, 0.8354], ["Tb", 0.3558, 0.7976, 0.9245], ["O", 0.4876, 0.0175, 0.9612], ["O", 0.8155, 0.1399, 0.6543], ["O", 0.6603, 0.9236, 0.7833], ["O", 0.2132, 0.1981, 0.755], ["O", 0.0805, 0.3627, 0.7779], ["Tb", 0.8905, 0.1145, 0.8704], ["Si", 0.9846, 0.6386, 0.7293], ["Si", 0.9598, 0.2455, 0.7582], ["O", 0.6633, 0.319, 0.658], ["O", 0.7094, 0.6048, 0.8295], ["O", 0.7509, 0.2113, 0.844], ["O", 0.6225, 0.6626, 0.7066], ["O", 0.0684, 0.0348, 0.7092], ["O", 0.4064, 0.7452, 0.8825], ["Si", 0.3584, 0.0331, 0.9469], ["O", 0.3615, 0.6085, 0.7249], ["O", 0.468, 0.6378, 0.7982], ["Tb", 0.548, 0.6378, 0.7549], ["O", 0.4997, 0.997, 0.6585], ["Tb", 0.5312, 0.1186, 0.872], ["Tb", 0.6504, 0.4775, 0.6864], ["Tb", 0.6379, 0.0975, 0.7982], ["O", 0.0577, 0.5419, 0.6548], ["O", 0.7869, 0.8146, 0.7544], ["O", 0.8073, 0.6396, 0.9578], ["O", 0.3356, 0.0163, 0.7234]]}, "structure_after_r2scan": {"lattice_angstrom": [[9.567, 5.524, 0.0], [-9.567, 5.524, 0.0], [0.0, 0.0, 45.658]], "sites_fractional": [["Ga", 0.0014, 0.4991, 0.6157], ["Ga", 0.1638, 0.8263, 0.611], ["Ga", 0.993, 0.9954, 0.6138], ["Ga", 0.1619, 0.329, 0.6138], ["Ga", 0.3361, 0.6634, 0.6093], ["Ga", 0.3285, 0.1619, 0.6134], ["Ga", 0.4936, 0.4905, 0.6155], ["Ga", 0.6615, 0.8297, 0.61], ["Ga", 0.4945, 0.9969, 0.6182], ["Ga", 0.6657, 0.3278, 0.6174], ["Ga", 0.8283, 0.6627, 0.6202], ["Ga", 0.8275, 0.1629, 0.6136], ["N", 0.1653, 0.6608, 0.5982], ["N", 0.3306, 0.9973, 0.6006], ["N", 0.1609, 0.1608, 0.5999], ["N", 0.3318, 0.493, 0.5994], ["N", 0.4975, 0.8363, 0.599], ["N", 0.4992, 0.3281, 0.6012], ["N", 0.6612, 0.6585, 0.6017], ["N", 0.8306, 0.9989, 0.5986], ["N", 0.6609, 0.1618, 0.6012], ["N", 0.8327, 0.4984, 0.603], ["N", 0.9941, 0.8272, 0.6018], ["N", 0.9957, 0.3302, 0.6012], ["Ga", 0.1656, 0.6652, 0.5564], ["Ga", 0.3344, 0.0003, 0.5578], ["Ga", 0.1658, 0.1657, 0.5575], ["Ga", 0.3337, 0.4983, 0.5571], ["Ga", 0.5, 0.8356, 0.5569], ["Ga", 0.5008, 0.3329, 0.5583], ["Ga", 0.6664, 0.6642, 0.5583], ["Ga", 0.8338, 0.001, 0.5567], ["Ga", 0.6652, 0.166, 0.5585], ["Ga", 0.8331, 0.5001, 0.5594], ["Ga", 0.9977, 0.8318, 0.5583], ["Ga", 0.9994, 0.3334, 0.558], ["N", 0.0, 0.5, 0.5436], ["N", 0.1667, 0.8333, 0.5436], ["N", 0.0, 0.0, 0.5436], ["N", 0.1667, 0.3333, 0.5436], ["N", 0.3333, 0.6667, 0.5436], ["N", 0.3333, 0.1667, 0.5436], ["N", 0.5, 0.5, 0.5436], ["N", 0.6667, 0.8333, 0.5436], ["N", 0.5, 0.0, 0.5436], ["N", 0.6667, 0.3333, 0.5436], ["N", 0.8333, 0.6667, 0.5436], ["N", 0.8333, 0.1667, 0.5436], ["Ga", 0.0, 0.5, 0.5007], ["Ga", 0.1667, 0.8333, 0.5007], ["Ga", 0.0, 0.0, 0.5007], ["Ga", 0.1667, 0.3333, 0.5007], ["Ga", 0.3333, 0.6667, 0.5007], ["Ga", 0.3333, 0.1667, 0.5007], ["Ga", 0.5, 0.5, 0.5007], ["Ga", 0.6667, 0.8333, 0.5007], ["Ga", 0.5, 0.0, 0.5007], ["Ga", 0.6667, 0.3333, 0.5007], ["Ga", 0.8333, 0.6667, 0.5007], ["Ga", 0.8333, 0.1667, 0.5007], ["N", 0.1667, 0.6667, 0.4867], ["N", 0.3333, 1.0, 0.4867], ["N", 0.1667, 0.1667, 0.4867], ["N", 0.3333, 0.5, 0.4867], ["N", 0.5, 0.8333, 0.4867], ["N", 0.5, 0.3333, 0.4867], ["N", 0.6667, 0.6667, 0.4867], ["N", 0.8333, 1.0, 0.4867], ["N", 0.6667, 0.1667, 0.4867], ["N", 0.8333, 0.5, 0.4867], ["N", 0.0, 0.8333, 0.4867], ["N", 1.0, 0.3333, 0.4867], ["Ga", 0.1667, 0.6667, 0.4439], ["Ga", 0.3333, 1.0, 0.4439], ["Ga", 0.1667, 0.1667, 0.4439], ["Ga", 0.3333, 0.5, 0.4439], ["Ga", 0.5, 0.8333, 0.4439], ["Ga", 0.5, 0.3333, 0.4439], ["Ga", 0.6667, 0.6667, 0.4439], ["Ga", 0.8333, 1.0, 0.4439], ["Ga", 0.6667, 0.1667, 0.4439], ["Ga", 0.8333, 0.5, 0.4439], ["Ga", 0.0, 0.8333, 0.4439], ["Ga", 1.0, 0.3333, 0.4439], ["N", 0.0, 0.5, 0.4298], ["N", 0.1667, 0.8333, 0.4298], ["N", 0.0, 0.0, 0.4298], ["N", 0.1667, 0.3333, 0.4298], ["N", 0.3333, 0.6667, 0.4298], ["N", 0.3333, 0.1667, 0.4298], ["N", 0.5, 0.5, 0.4298], ["N", 0.6667, 0.8333, 0.4298], ["N", 0.5, 0.0, 0.4298], ["N", 0.6667, 0.3333, 0.4298], ["N", 0.8333, 0.6667, 0.4298], ["N", 0.8333, 0.1667, 0.4298], ["Ga", 0.0, 0.5, 0.387], ["Ga", 0.1667, 0.8333, 0.387], ["Ga", 0.0, 0.0, 0.387], ["Ga", 0.1667, 0.3333, 0.387], ["Ga", 0.3333, 0.6667, 0.387], ["Ga", 0.3333, 0.1667, 0.387], ["Ga", 0.5, 0.5, 0.387], ["Ga", 0.6667, 0.8333, 0.387], ["Ga", 0.5, 0.0, 0.387], ["Ga", 0.6667, 0.3333, 0.387], ["Ga", 0.8333, 0.6667, 0.387], ["Ga", 0.8333, 0.1667, 0.387], ["N", 0.1667, 0.6667, 0.373], ["N", 0.3333, 1.0, 0.373], ["N", 0.1667, 0.1667, 0.373], ["N", 0.3333, 0.5, 0.373], ["N", 0.5, 0.8333, 0.373], ["N", 0.5, 0.3333, 0.373], ["N", 0.6667, 0.6667, 0.373], ["N", 0.8333, 1.0, 0.373], ["N", 0.6667, 0.1667, 0.373], ["N", 0.8333, 0.5, 0.373], ["N", 0.0, 0.8333, 0.373], ["N", 1.0, 0.3333, 0.373], ["H", 0.3333, 1.0, 0.3506], ["H", 0.1667, 0.1667, 0.3506], ["H", 0.3333, 0.5, 0.3506], ["H", 0.5, 0.8333, 0.3506], ["H", 0.6667, 0.6667, 0.3506], ["H", 0.6667, 0.1667, 0.3506], ["H", 0.8333, 0.5, 0.3506], ["H", 0.0, 0.8333, 0.3506], ["H", 1.0, 0.3333, 0.3506], ["Ga", 0.0065, 0.5119, 0.999], ["Ga", 0.1739, 0.8369, 0.9973], ["Ga", 0.0012, 0.0038, 0.0012], ["Ga", 0.169, 0.3384, 0.0027], ["Ga", 0.3381, 0.6699, 0.0019], ["Ga", 0.335, 0.1699, 0.9999], ["Ga", 0.5026, 0.5019, 0.0005], ["Ga", 0.6727, 0.8387, 0.9999], ["Ga", 0.503, 0.0052, 0.0011], ["Ga", 0.6665, 0.3368, 0.9998], ["Ga", 0.8341, 0.6655, 0.9984], ["Ga", 0.8356, 0.1723, 0.0012], ["N", 0.1741, 0.6745, 0.0143], ["N", 0.334, 0.0035, 0.0146], ["N", 0.169, 0.1699, 0.0142], ["N", 0.3373, 0.5041, 0.0158], ["N", 0.5053, 0.838, 0.0137], ["N", 0.4998, 0.335, 0.0143], ["N", 0.6702, 0.67, 0.0133], ["N", 0.8363, 0.0048, 0.0157], ["N", 0.6691, 0.1725, 0.0141], ["N", 0.8358, 0.5022, 0.0138], ["N", 0.0034, 0.8341, 0.0116], ["N", 0.0026, 0.3421, 0.0136], ["Ga", 0.1676, 0.6682, 0.0567], ["Ga", 0.3327, 0.0, 0.0567], ["Ga", 0.1674, 0.1668, 0.057], ["Ga", 0.3344, 0.5008, 0.0577], ["Ga", 0.5011, 0.8342, 0.0567], ["Ga", 0.4997, 0.3332, 0.0568], ["Ga", 0.6674, 0.6673, 0.0563], ["Ga", 0.8334, 0.0004, 0.0574], ["Ga", 0.6669, 0.1678, 0.0568], ["Ga", 0.8337, 0.5002, 0.0564], ["Ga", 0.0007, 0.8327, 0.0557], ["Ga", 1.0, 0.335, 0.0567], ["N", 0.0, 0.5, 0.0709], ["N", 0.1667, 0.8333, 0.0709], ["N", 0.0, 0.0, 0.0709], ["N", 0.1667, 0.3333, 0.0709], ["N", 0.3333, 0.6667, 0.0709], ["N", 0.3333, 0.1667, 0.0709], ["N", 0.5, 0.5, 0.0709], ["N", 0.6667, 0.8333, 0.0709], ["N", 0.5, 0.0, 0.0709], ["N", 0.6667, 0.3333, 0.0709], ["N", 0.8333, 0.6667, 0.0709], ["N", 0.8333, 0.1667, 0.0709], ["Ga", 0.0, 0.5, 0.1138], ["Ga", 0.1667, 0.8333, 0.1138], ["Ga", 0.0, 0.0, 0.1138], ["Ga", 0.1667, 0.3333, 0.1138], ["Ga", 0.3333, 0.6667, 0.1138], ["Ga", 0.3333, 0.1667, 0.1138], ["Ga", 0.5, 0.5, 0.1138], ["Ga", 0.6667, 0.8333, 0.1138], ["Ga", 0.5, 0.0, 0.1138], ["Ga", 0.6667, 0.3333, 0.1138], ["Ga", 0.8333, 0.6667, 0.1138], ["Ga", 0.8333, 0.1667, 0.1138], ["N", 0.1667, 0.6667, 0.1278], ["N", 0.3333, 1.0, 0.1278], ["N", 0.1667, 0.1667, 0.1278], ["N", 0.3333, 0.5, 0.1278], ["N", 0.5, 0.8333, 0.1278], ["N", 0.5, 0.3333, 0.1278], ["N", 0.6667, 0.6667, 0.1278], ["N", 0.8333, 1.0, 0.1278], ["N", 0.6667, 0.1667, 0.1278], ["N", 0.8333, 0.5, 0.1278], ["N", 0.0, 0.8333, 0.1278], ["N", 1.0, 0.3333, 0.1278], ["Ga", 0.1667, 0.6667, 0.1706], ["Ga", 0.3333, 1.0, 0.1706], ["Ga", 0.1667, 0.1667, 0.1706], ["Ga", 0.3333, 0.5, 0.1706], ["Ga", 0.5, 0.8333, 0.1706], ["Ga", 0.5, 0.3333, 0.1706], ["Ga", 0.6667, 0.6667, 0.1706], ["Ga", 0.8333, 1.0, 0.1706], ["Ga", 0.6667, 0.1667, 0.1706], ["Ga", 0.8333, 0.5, 0.1706], ["Ga", 0.0, 0.8333, 0.1706], ["Ga", 1.0, 0.3333, 0.1706], ["N", 0.0, 0.5, 0.1847], ["N", 0.1667, 0.8333, 0.1847], ["N", 0.0, 0.0, 0.1847], ["N", 0.1667, 0.3333, 0.1847], ["N", 0.3333, 0.6667, 0.1847], ["N", 0.3333, 0.1667, 0.1847], ["N", 0.5, 0.5, 0.1847], ["N", 0.6667, 0.8333, 0.1847], ["N", 0.5, 0.0, 0.1847], ["N", 0.6667, 0.3333, 0.1847], ["N", 0.8333, 0.6667, 0.1847], ["N", 0.8333, 0.1667, 0.1847], ["Ga", 0.0, 0.5, 0.2275], ["Ga", 0.1667, 0.8333, 0.2275], ["Ga", 0.0, 0.0, 0.2275], ["Ga", 0.1667, 0.3333, 0.2275], ["Ga", 0.3333, 0.6667, 0.2275], ["Ga", 0.3333, 0.1667, 0.2275], ["Ga", 0.5, 0.5, 0.2275], ["Ga", 0.6667, 0.8333, 0.2275], ["Ga", 0.5, 0.0, 0.2275], ["Ga", 0.6667, 0.3333, 0.2275], ["Ga", 0.8333, 0.6667, 0.2275], ["Ga", 0.8333, 0.1667, 0.2275], ["N", 0.1667, 0.6667, 0.2416], ["N", 0.3333, 1.0, 0.2416], ["N", 0.1667, 0.1667, 0.2416], ["N", 0.3333, 0.5, 0.2416], ["N", 0.5, 0.8333, 0.2416], ["N", 0.5, 0.3333, 0.2416], ["N", 0.6667, 0.6667, 0.2416], ["N", 0.8333, 1.0, 0.2416], ["N", 0.6667, 0.1667, 0.2416], ["N", 0.8333, 0.5, 0.2416], ["N", 0.0, 0.8333, 0.2416], ["N", 1.0, 0.3333, 0.2416], ["H", 0.3333, 1.0, 0.2639], ["H", 0.1667, 0.1667, 0.2639], ["H", 0.3333, 0.5, 0.2639], ["H", 0.5, 0.8333, 0.2639], ["H", 0.6667, 0.6667, 0.2639], ["H", 0.6667, 0.1667, 0.2639], ["H", 0.8333, 0.5, 0.2639], ["H", 0.0, 0.8333, 0.2639], ["H", 1.0, 0.3333, 0.2639], ["O", 0.1799, 0.3221, 0.6533], ["O", 0.6647, 0.855, 0.6496], ["O", 0.8493, 0.8573, 0.8093], ["Si", 0.3177, 0.0029, 0.8232], ["O", 0.5766, 0.4494, 0.7657], ["Tb", 0.182, 0.4839, 0.8739], ["O", 0.8558, 0.4453, 0.9231], ["O", 0.8694, 0.0219, 0.9152], ["Si", 0.7465, 0.4878, 0.9401], ["O", 0.5934, 0.3417, 0.8638], ["O", 0.6494, 0.3576, 0.9604], ["O", 0.2051, 0.8509, 0.812], ["Si", 0.3718, 0.5419, 0.8209], ["O", 0.4076, 0.5252, 0.8553], ["Si", 0.4148, 0.9249, 0.7404], ["O", 0.2428, 0.5718, 0.8244], ["Si", 0.5883, 0.8273, 0.8785], ["O", 0.6881, 0.5288, 0.9111], ["Tb", 0.5364, 0.3806, 0.8164], ["O", 0.0519, 0.2798, 0.8949], ["Tb", 0.7776, 0.412, 0.761], ["O", 0.0795, 0.5456, 0.7276], ["O", 0.0886, 0.9964, 0.9011], ["O", 0.6096, 0.2808, 0.7199], ["O", 0.8049, 0.654, 0.6598], ["O", 0.3477, 0.6482, 0.9607], ["O", 0.6321, 0.7419, 0.9008], ["Si", 0.2484, 0.6389, 0.7259], ["O", 0.8641, 0.7754, 0.8659], ["O", 0.8377, 0.1578, 0.9613], ["O", 0.321, 0.4782, 0.9151], ["O", 0.4686, 0.0162, 0.7693], ["O", 0.3419, 0.6713, 0.6497], ["O", 0.2911, 0.2887, 0.7022], ["Tb", 0.6403, 0.1435, 0.6884], ["Si", 0.3375, 0.5007, 0.95], ["Si", 0.186, 0.0814, 0.8734], ["O", 0.2674, 0.7218, 0.6948], ["O", 0.9814, 0.6929, 0.9087], ["O", 0.6182, 0.2685, 0.7911], ["Si", 0.809, 0.9885, 0.6637], ["O", 0.3255, 0.1482, 0.9586], ["Tb", 0.1442, 0.1993, 0.8027], ["O", 0.0626, 0.7804, 0.7099], ["O", 0.0336, 0.2988, 0.8355], ["O", 0.4584, 0.442, 0.6569], ["Si", 0.8116, 0.9093, 0.7783], ["Tb", 0.8665, 0.8102, 0.7048], ["O", 0.1957, 0.3627, 0.9626], ["Si", 0.2016, 0.6701, 0.6619], ["Tb", 0.5198, 0.7571, 0.6884], ["Tb", 0.4819, 0.4541, 0.8909], ["O", 0.9766, 0.6423, 0.7635], ["O", 0.3861, 0.012, 0.913], ["Si", 0.766, 0.7603, 0.8377], ["Si", 0.8364, 0.0209, 0.9495], ["O", 0.665, 0.8248, 0.847], ["O", 0.6527, 0.9983, 0.8821], ["Si", 0.0137, 0.5857, 0.9271], ["Tb", 0.134, 0.6475, 0.795], ["O", 0.8189, 0.2268, 0.7564], ["Si", 0.3049, 0.3071, 0.6667], ["Tb", 0.8209, 0.5444, 0.8708], ["O", 0.5257, 0.9182, 0.7186], ["Tb", 0.4374, 0.2027, 0.7557], ["Tb", 0.86, 0.8044, 0.9146], ["Tb", 0.135, 0.1944, 0.9259], ["O", 0.0284, 0.217, 0.7249], ["O", 0.0871, 0.0937, 0.8485], ["O", 0.9436, 0.9771, 0.6533], ["O", 0.4747, 0.4972, 0.9607], ["O", 0.29, 0.7634, 0.7509], ["O", 0.8365, 0.5488, 0.7173], ["O", 0.296, 0.2333, 0.889], ["O", 0.2862, 0.0274, 0.8582], ["O", 0.0388, 0.586, 0.962], ["O", 0.92, 0.4452, 0.8043], ["Si", 0.1519, 0.1767, 0.7225], ["O", 0.9836, 0.0229, 0.9612], ["O", 0.4739, 0.0244, 0.8298], ["O", 0.3371, 0.386, 0.8096], ["O", 0.3305, 0.1374, 0.8052], ["O", 0.7709, 0.95, 0.6974], ["O", 0.3042, 0.1643, 0.6545], ["O", 0.1815, 0.8011, 0.6509], ["O", 0.9692, 0.4719, 0.8594], ["O", 0.7076, 0.8713, 0.9601], ["O", 0.152, 0.6009, 0.9112], ["O", 0.9351, 0.0759, 0.7748], ["Tb", 0.2312, 0.9665, 0.6846], ["O", 0.2216, 0.8711, 0.9571], ["Si", 0.9243, 0.3577, 0.8324], ["Tb", 0.3505, 0.7879, 0.9235], ["O", 0.4863, 0.013, 0.9615], ["O", 0.8096, 0.1321, 0.6547], ["O", 0.6668, 0.9074, 0.7793], ["O", 0.2221, 0.1816, 0.7539], ["O", 0.0888, 0.3418, 0.7762], ["Tb", 0.8994, 0.1161, 0.8683], ["Si", 0.9963, 0.6398, 0.7286], ["Si", 0.9657, 0.2272, 0.7569], ["O", 0.6666, 0.3156, 0.6575], ["O", 0.7026, 0.5927, 0.8321], ["O", 0.7769, 0.2106, 0.8397], ["O", 0.6282, 0.6516, 0.7063], ["O", 0.0876, 0.0278, 0.706], ["O", 0.4194, 0.7648, 0.8812], ["Si", 0.3557, 0.0258, 0.9474], ["O", 0.3662, 0.5967, 0.7266], ["O", 0.4923, 0.644, 0.7994], ["Tb", 0.5639, 0.6344, 0.7557], ["O", 0.4783, 0.0035, 0.6584], ["Tb", 0.5338, 0.1139, 0.8736], ["Tb", 0.6543, 0.4699, 0.6874], ["Tb", 0.6507, 0.0856, 0.7975], ["O", 0.0593, 0.5291, 0.6548], ["O", 0.8042, 0.8055, 0.7523], ["O", 0.8141, 0.6388, 0.9579], ["O", 0.3555, 0.0132, 0.7226]]}, "definitions": "The barrier for holes is the channel's valence edge less the insulator's, and that for electrons is the insulator's conduction edge less the channel's. By our own rule, the glass's valence edge passes over one filled level for every 20 anions, which in oxides usually puts it 0.2 to 0.7 eV under the highest, and with nitrogen can put it further. Its conduction edge passes over up to as many empty levels that are spread over fewer than ten atoms.", "run_times": ["r²SCAN and HSE06 on the channel's crystal in our DFT code (4 atoms): 11 s on 16 vCPUs (Intel Xeon).", "melt, quench and vibrations of the glass with PET-MAD, 6 runs (110 atoms): 1,655 to 3,302 s each on 4 vCPUs (AMD EPYC).", "r²SCAN relaxation of the glass in our DFT code, 6 runs (110 atoms): 213 to 869 s each on 16 vCPUs (AMD EPYC, Intel Xeon).", "levels of the glass in our DFT code, once with HSE06 and twice with dielectric-dependent PBE0, 6 runs (110 atoms): 219 to 631 s each on 16 vCPUs (AMD EPYC, Intel Xeon).", "melt and quench of the insulator on the channel with PET-MAD, 10 runs (287 atoms): 1,121 to 1,557 s each on 16 vCPUs (AMD EPYC, Intel Xeon).", "r²SCAN relaxation of the stack in our DFT code, 10 runs (377 atoms): 394 to 1,197 s each on 16 vCPUs (Intel Xeon)."]}